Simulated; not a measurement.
{"formula": "YPd5Ga2", "space_group": "I4/mmm", "property": "relaxed structure and formation energy", "method": {"name": "r²SCAN", "program": "dft", "known_error": "On alloys and other crystals with few anions or none in our tests, it missed measured formation enthalpies by 0.05 eV per atom and volumes by 1.5% on average. Its competing phases and elements may have used any of our builds. Put on one zero, their energies agreed within 0.13 meV per atom in nine of ten, but about one magnetic run in fifty ended in another state."}, "notes": ["A learned potential took the relaxation's first steps, and DFT finished it. No distortion of lower symmetry was looked for, except any that an order of spins or orbitals brings, so the crystal may be unstable against one.", "The hull is built from a list of measured and predicted phases of these elements, in the same method. Most of those were relaxed by a learned potential and then loosely by DFT, which in a few left the potential's cell as it was.", "In our tests the cohesive energies of 22 transition metals missed by 0.4 eV per atom on average, and a compound carries its elements' errors in proportion.", "The states at the Fermi level are averaged over about 0.1 eV.", "A label such as Pd1 counts that element's sites, in the structure's order.", "The formation energy is relative to hcp Y (ferromagnetic in r²SCAN, unlike the real metal; the moments lower that metal by about 40 meV per Y atom), fcc Pd (ferromagnetic in r²SCAN, unlike the real metal; the moments lower that metal by about 10 meV per Pd atom) and α-Ga.", "Our list of phases has no other structure of this formula, so none was compared."], "values": {"formation_energy_eV_per_atom": -0.793, "energy_above_hull_meV_per_atom": 10, "cohesive_energy_eV_per_atom": 4.58, "band_gap_eV": 0.0, "states_at_fermi_level_per_eV_per_atom": 0.24, "unenhanced_sommerfeld_coefficient_mJ_per_K2_per_mol_of_atoms": 0.56, "density_g_per_cm3": 9.96, "volume_Å3_per_atom": 15.84, "magnetic_order": "none", "dimensions_of_bonding": 3, "is_polar": false, "nearest_neighbours_Å": {"Pd–Ga": 2.57, "Y–Pd": 2.92}, "neighbours": {"Y": "12 Pd (4 at 2.92 and 8 at 2.97 Å) [cuboctahedron]", "Pd1": "4 Y at 2.92 Å and 8 Pd at 2.97 Å [cuboctahedron]", "Pd2": "4 Ga (2 at 2.57 and 2 at 2.64 Å), 6 Pd (4 at 2.92 and 2 at 2.97 Å) and 2 Y at 2.97 Å", "Ga": "8 Pd (4 at 2.57 and 4 at 2.64 Å) and 4 Ga at 2.92 Å [distorted cuboctahedron]"}, "shortest_distances_of_other_pairs_Å": {"Y–Ga": 3.79}, "lowest_mixture_of_other_formulas": [{"formula": "YPd6Ga4", "space_group": "P-6m2", "share_of_atoms": 0.458, "formation_energy_eV_per_atom": -0.785, "structure_is_from": "Alexandria"}, {"formula": "Y4Pd12Ga", "space_group": "Im-3m", "share_of_atoms": 0.354, "formation_energy_eV_per_atom": -0.91, "structure_is_from": "Alexandria"}, {"formula": "Pd2Ga", "space_group": "Pnma", "share_of_atoms": 0.188, "formation_energy_eV_per_atom": -0.645, "structure_is_from": "the Materials Project"}], "energy_above_that_mixture_meV_per_atom": 10}, "structure": {"cell": {"a": 4.124, "c": 14.904}, "sites": [["Y", "2a", 0, 0, 0], ["Pd", "2b", 0, 0, 0.5], ["Pd", "8g", 0, 0.5, 0.1433], ["Ga", "4e", 0, 0, 0.2542]], "relaxed_in": "r²SCAN", "before_relaxation": {"source": "a calculated one, made by putting other elements into a structure from the Materials Project or the Crystallography Open Database and relaxing it with the learned potential PET-OMat", "space_group": "I4/mmm", "cell": {"a": 4.161, "c": 15.064}, "sites": [["Y", "2a", 0, 0, 0], ["Pd", "2b", 0, 0, 0.5], ["Pd", "8g", 0, 0.5, 0.1426], ["Ga", "4e", 0, 0, 0.254]]}}, "notes_on_the_results": {"notes": ["The relaxed crystal is itself among the listed phases, one built by analogy with a form of YPd₅Al₂.", "No lower state came from starting with parallel spins."]}, "run_times": {"relaxation_and_ground_state": ["The learned potential PET-MAD, first guess at the structure, which DFT may not use (8 atoms): 11 s on 4 vCPUs (Intel Xeon).", "r²SCAN single point, 5 runs (8 atoms): from 6 s (243 k-points, light settings) to 14 s (800 k-points) on 4 vCPUs (AMD EPYC), summing to 45 s.", "r²SCAN relaxation (8 atoms, 400 k-points, 5 steps): 16 s on 4 vCPUs (AMD EPYC).", "r²SCAN single point with band energies (8 atoms, 400 k-points, bands at 172 k-points): 25 s on 4 vCPUs (AMD EPYC).", "Together these used 6.5 vCPU-minutes."]}}